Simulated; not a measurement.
{"formula": "Fe3Sn4", "space_group": "C2/m", "property": "magnetic ground state among collinear orders", "method": {"name": "r²SCAN", "program": "dft", "known_error": "On metals of V to Ni other than oxides and halides in our tests, it told rightly whether a magnet has a net moment or is an antiferromagnet in 82 of 96, made strong magnets' net moments 14% too large on average, and gave moments to 13 of 22 that have no magnetic order. Its competing phases and elements may have used one too. Put on one zero, their energies agreed within 0.13 meV per atom in nine of ten, but about one magnetic run in fifty ended in another state."}, "notes": ["The moments are spins alone, and a site's is that within a sphere whose radius is about 0.4 of its atom's shortest bond.", "A label such as Fe1 counts that element's sites, in the structure's order.", "The values with spin–orbit coupling rest on a further run, with no atom moved and the spins started along c. All the others leave it out.", "r²SCAN puts the magnetic metals Cr, Fe and Co too low in energy beside many of their compounds, so one that has been made can seem unstable, most of all where that element is among its competing phases. r²SCAN puts grey tin, the reference for Sn, about 0.1 eV per atom too far below white tin, the metal (against the real difference in Mehl et al., arXiv:2010.07168). So a metal's formation energy can be about 0.1 eV too high for each Sn atom, as our fit to measured intermetallics also finds, with a wide scatter. That changes its energy above the hull only where elemental Sn is a competing phase.", "r²SCAN can give a metal moments that are too large, or that the real one lacks, and can choose the wrong order."], "caution": "Some of these results are doubtful; see the notes after them.", "structure": {"cell": {"a": 12.493, "b": 4.207, "c": 5.342, "beta": 108.24}, "sites": [["Fe", "2a", 0, 0, 0], ["Fe", "4i", 0.2122, 0, 0.3619], ["Sn", "4i", 0.1741, 0, 0.8246], ["Sn", "4i", 0.4353, 0, 0.684]], "relaxed_in": "r²SCAN", "starting_structure": "a calculated one from the Alexandria database"}, "values": {"magnetic_order": "antiferromagnetic", "kind_of_order_is_decided_in_this_method": true, "net_moment_μB_per_formula_unit": 0.0, "site_moments_μB": {"Fe1": [2.43, -2.43], "Fe2": [2.66, -2.66], "Sn2": [0.06, -0.06]}, "with_spin_orbit": {"sizes_of_spin_moments_μB": {"Fe": {"from": 2.43, "to": 2.65}}}, "without_it_on_the_same_k_points": {"sizes_of_spin_moments_μB": {"Fe": {"from": 2.43, "to": 2.65}}}, "list_of_orders": [{"order": "the ground state's order (spins opposed in none of the Fe2–Fe2 pairs at 2.58 Å, none of the Fe1–Fe2 pairs at 2.72 Å, all of the Fe2–Fe2 pairs at 4.78 Å and all of the Fe1–Fe2 pairs at 4.94 Å)", "energy_meV_per_magnetic_atom": -15.9}, {"order": "parallel spins", "energy_meV_per_magnetic_atom": 0}, {"order": "spins opposed in none of the Fe2–Fe2 pairs at 2.58 Å, half of the Fe1–Fe2 pairs at 2.72 Å, all of the Fe2–Fe2 pairs at 4.78 Å and half of the Fe1–Fe2 pairs at 4.94 Å", "energy_meV_per_magnetic_atom": 57}, {"order": "spins opposed in all of the Fe2–Fe2 pairs at 2.58 Å, none of the Fe1–Fe2 pairs at 2.72 Å, all of the Fe2–Fe2 pairs at 4.78 Å and none of the Fe1–Fe2 pairs at 4.94 Å", "energy_meV_per_magnetic_atom": 197}]}, "ground_state": {"method": "r²SCAN", "program": "dft", "energy_above_hull_meV_per_atom": 117}, "notes_on_the_results": {"notes": ["By their coarse meshes of k-points, the list's energies can be several meV off.", "Spins are parallel out to 4.61 Å, and opposed in all of the Fe2–Fe2 pairs at 4.75 Å and in all of the Fe1–Fe2 pairs at 4.93 Å.", "This is the lowest state found from 15 collinear starts. The list's distances and energies, per Fe, are from rougher runs with fewer k-points, on the structure relaxed from parallel spins. With the two compared states relaxed and with the full k-points, this state lies 18.7 meV per Fe below parallel spins. The list leaves out further states, from +77 up."]}}